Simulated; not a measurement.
{"material": "amorphous SiO₂/largely crystalline HfO₂ with an oxide layer of 75% Ge and 25% B", "family": "dipole layers between amorphous silica and largely crystalline hafnia", "design": {"dopant": "Ge", "codopant": "B", "share": 25}, "added_cations_1e14_per_cm2": {"B": 1.81, "Ge": 5.44}, "method": "Learned potentials made this structure. NEP89 quenched the two films, and PET-MAD relaxed them, and then, with every mass set to 25 u, melted the middle of the stack at 5000 K, held it at 3200 K for 4.5 ps, cooled it to 1400 K in 9 ps and then to 100 K, and relaxed it. r²SCAN at 500 eV (PAW, Γ point, dipole correction) then relaxed it for up to 12 steps, towards 0.12 eV/Å. Atoms tagged 0 stayed where the potentials put them, and those tagged 2 moved as one body. The undoped stacks' and crystalline oxides' values were calculated beforehand in the DFT code, with the same PAW files. A threshold shift is the vacuum step of a blank, which is the same stack with a layer of HfO₂, less this stack's.", "check_against_measurements": "This method missed its check: for six elements, differences between mean shifts were 0.32 V off, where 0.25 was allowed and predicting no change gives 0.44. That supports a large change's direction, and not its size. The other quantities are unchecked. No measured shift was compared for B. No measured shift was compared for Ge.", "limits": "There is no silicon channel, gate metal or fixed charge, and the layer was put at the interface by hand. The potentials have no explicit long-range electrostatics. PET-MAD's energies favour large dipoles more than r²SCAN's do, so it probably exaggerates differences between layers. The slab's free faces can set its gap. The melt's height is fixed by an assumed volume for each oxide, which the added thickness mostly repeats.", "note": "This is one small glass. Its step scatters from glass to glass by 0.6 to 1.2 V, depending on the layer, so only the mean of many is a prediction. A state's shares are as the DFT code divides it among the atoms, and another division would give other shares.", "zero_of_the_shifts": "The blank only adds HfO₂ to HfO₂, which should shift nothing, yet its vacuum step lies 0.26 ± 0.05 V from that of the stack with no layer, for an unknown cause. So the zero of these shifts is unsure by about that much, and those from the blank were mostly more negative than the measured ones. This layer's mean shift is negative from the blank and positive from the stack with no layer, so the calculation doesn't show which way it moves a threshold.", "threshold_shift_of_all_cells_V": {"mean": -0.161, "standard_error": 0.087, "cells": 124, "mean_from_the_stack_with_no_layer": 0.099}, "r2SCAN": {"vacuum_step_hafnia_less_silica_eV": -1.472, "slab_gap_eV": 3.939, "highest_filled_state_shares": {"Si": 0.0, "O": 0.93, "Hf": 0.06, "Ge": 0.0, "B": 0.0}, "lowest_empty_state_shares": {"Si": 0.05, "O": 0.57, "Hf": 0.05, "Ge": 0.32, "B": 0.01}, "threshold_shift_V": -0.441, "largest_force_left_eV_per_angstrom": 0.668, "dopants": {"B": {"effective_coordination_number": 3.9, "oxygen_bond_angstrom": 1.479, "share_of_its_oxygens_on_Si": 0.25, "share_of_its_oxygens_on_Hf": 0.75}, "Ge": {"effective_coordination_number": 4.08, "oxygen_bond_angstrom": 1.774, "share_of_its_oxygens_on_Si": 0.33, "share_of_its_oxygens_on_Hf": 0.52}}, "Si_O_Si_bridges": 41, "oxygens_on_one_Si": 14, "O_O_bonds": 0}, "structure_from_the_learned_potentials": {"cell_angstrom": [10.5, 10.5, 29.0], "elements": "Si Si O O O O Si Si O Si Si Si O O Si O O O O O Si Si Si O Si Si O O Si Si O Si O O O O O Si Si O O O O O O O O O O O Si O Si O O O Si O O O Si O O O O O O O O Si Si O O O O O O O O Hf Hf O Hf Hf O O Hf O O Hf Hf O O O Hf O O O O O O O Hf O O Hf Hf Hf Hf O O Hf Hf O O O Hf Hf O O O O O O Hf O O Hf Hf O O O O Hf O O Hf O O O Hf O Hf O O O O Ge O O O O Ge O O O O B Ge O Ge O O Ge Ge O B", "tags": "01010001011101111101010101100000111011110001101110110101101000011001101012222211222222211221121212121111111222211221222111212212121221111122111111111111111111111111111", "positions_angstrom": [[0.085, 1.847, 6.291], [1.109, 8.201, 9.327], [5.733, 1.923, 8.953], [2.259, 4.188, 11.923], [9.48, 2.924, 5.659], [9.494, 8.159, 6.231], [8.336, 3.964, 6.286], [2.691, 9.148, 11.787], [6.788, 7.422, 6.001], [3.721, 4.165, 11.203], [6.892, 2.016, 10.124], [4.966, 0.461, 12.24], [6.843, 3.628, 5.712], [4.151, 5.608, 10.632], [4.605, 7.092, 11.056], [4.27, 1.493, 13.334], [5.881, 7.207, 12.004], [0.034, 9.998, 12.665], [8.656, 5.58, 6.182], [8.761, 8.082, 13.083], [0.212, 9.227, 6.582], [8.842, 4.406, 11.027], [4.4, 2.756, 8.558], [7.457, 3.441, 10.817], [8.275, 7.118, 6.662], [8.899, 7.27, 9.75], [1.528, 9.069, 10.644], [4.267, 8.167, 5.219], [3.259, 9.254, 5.97], [3.869, 7.798, 8.338], [1.657, 8.867, 5.858], [5.261, 3.991, 5.973], [7.189, 2.468, 13.297], [8.439, 5.955, 10.606], [3.341, 7.687, 11.867], [4.216, 2.88, 5.348], [5.622, 9.83, 13.201], [7.958, 1.106, 13.621], [5.646, 3.428, 15.954], [3.622, 3.206, 9.895], [1.594, 2.156, 5.742], [10.28, 0.24, 6.095], [2.362, 7.375, 8.766], [4.79, 7.931, 9.666], [2.342, 9.485, 13.359], [8.092, 7.309, 8.283], [8.314, 1.566, 9.414], [3.762, 10.305, 11.364], [5.003, 3.717, 12.105], [3.715, 9.208, 7.54], [6.274, 3.823, 13.117], [8.848, 8.7, 10.62], [5.203, 6.975, 5.898], [7.328, 5.012, 12.836], [8.313, 3.641, 7.867], [8.178, 0.161, 12.341], [9.12, 9.332, 12.134], [0.012, 2.103, 7.892], [10.492, 7.061, 9.56], [4.516, 6.73, 7.338], [3.172, 1.799, 6.019], [5.078, 5.465, 5.273], [3.427, 1.845, 7.63], [9.95, 4.366, 12.27], [9.848, 3.738, 9.899], [3.462, 0.288, 5.462], [4.916, 3.97, 7.585], [7.105, 0.312, 14.787], [6.061, 1.16, 11.269], [9.313, 2.744, 8.76], [0.912, 3.774, 12.777], [0.502, 9.185, 8.2], [2.856, 4.007, 18.285], [4.311, 4.242, 21.968], [1.835, 2.487, 23.726], [4.644, 5.992, 23.78], [9.894, 2.485, 23.78], [1.835, 5.989, 23.726], [7.396, 6.173, 15.285], [9.463, 5.825, 18.16], [3.201, 9.489, 22.253], [7.084, 9.49, 23.724], [5.789, 7.738, 23.354], [0.537, 4.234, 23.355], [4.311, 0.74, 21.969], [1.783, 7.74, 21.767], [0.536, 7.736, 23.354], [0.129, 7.887, 18.192], [4.327, 2.319, 16.092], [0.54, 0.735, 23.355], [8.452, 9.488, 22.252], [1.167, 4.206, 14.326], [2.899, 5.902, 20.036], [9.564, 0.736, 21.968], [8.046, 1.073, 16.595], [7.034, 7.735, 21.767], [5.618, 6.035, 19.377], [1.835, 9.487, 23.726], [8.039, 9.546, 20.089], [7.085, 5.991, 23.727], [10.134, 3.84, 18.648], [2.53, 9.412, 20.188], [6.87, 4.46, 19.552], [5.161, 7.332, 16.942], [7.87, 4.654, 17.954], [1.66, 7.563, 19.653], [1.417, 4.108, 19.708], [3.2, 5.991, 22.253], [5.786, 0.738, 23.355], [4.643, 9.488, 23.779], [7.081, 2.487, 23.724], [7.226, 6.933, 13.409], [7.349, 0.923, 19.579], [9.894, 5.986, 23.778], [1.784, 4.238, 21.77], [7.816, 7.415, 17.805], [8.45, 2.485, 22.254], [8.451, 5.986, 22.252], [4.641, 2.492, 23.781], [1.415, 6.927, 14.271], [5.85, 2.566, 19.557], [8.794, 9.752, 16.886], [9.561, 4.234, 21.969], [5.462, 9.006, 19.078], [3.201, 2.49, 22.252], [7.033, 0.738, 21.768], [0.394, 2.152, 19.866], [5.786, 4.24, 23.356], [4.23, 2.485, 18.373], [7.031, 4.24, 21.77], [8.2, 6.047, 20.124], [1.784, 0.74, 21.768], [9.562, 7.737, 21.965], [6.882, 7.808, 19.637], [4.848, 10.251, 15.509], [0.827, 10.466, 18.092], [4.199, 9.214, 17.485], [6.539, 0.664, 17.798], [4.312, 7.74, 21.966], [9.894, 9.486, 23.779], [1.856, 0.681, 19.589], [3.08, 7.701, 18.289], [3.93, 5.853, 17.995], [0.426, 5.908, 19.666], [1.922, 1.057, 14.989], [0.82, 2.14, 12.696], [3.507, 0.612, 18.178], [0.533, 0.809, 13.791], [6.493, 8.493, 14.929], [8.439, 2.679, 20.154], [5.503, 4.154, 14.538], [9.02, 1.593, 18.298], [3.707, 1.06, 14.928], [2.88, 5.669, 16.29], [5.248, 4.192, 17.359], [0.333, 9.318, 15.389], [7.067, 2.74, 16.076], [5.988, 9.826, 14.578], [10.431, 9.31, 17.153], [3.005, 2.382, 20.099], [1.382, 5.569, 15.417], [2.845, 8.846, 16.069], [0.024, 5.654, 16.505], [1.797, 8.536, 14.767], [6.802, 7.363, 16.351], [9.381, 1.297, 14.502], [9.661, 2.581, 19.184]]}, "structure_after_r2SCAN": {"cell_angstrom": [10.5, 10.5, 29.0], "elements": "Si Si O O O O Si Si O Si Si Si O O Si O O O O O Si Si Si O Si Si O O Si Si O Si O O O O O Si Si O O O O O O O O O O O Si O Si O O O Si O O O Si O O O O O O O O Si Si O O O O O O O O Hf Hf O Hf Hf O O Hf O O Hf Hf O O O Hf O O O O O O O Hf O O Hf Hf Hf Hf O O Hf Hf O O O Hf Hf O O O O O O Hf O O Hf Hf O O O O Hf O O Hf O O O Hf O Hf O O O O Ge O O O O Ge O O O O B Ge O Ge O O Ge Ge O B", "tags": "01010001011101111101010101100000111011110001101110110101101000011001101012222211222222211221121212121111111222211221222111212212121221111122111111111111111111111111111", "positions_angstrom": [[0.085, 1.847, 6.291], [1.046, 8.124, 9.29], [5.733, 1.923, 8.953], [2.112, 4.164, 11.819], [9.48, 2.924, 5.659], [9.494, 8.159, 6.231], [8.336, 3.964, 6.286], [2.541, 9.051, 11.746], [6.788, 7.422, 6.001], [3.607, 4.168, 11.167], [6.856, 2.009, 10.131], [4.69, 0.452, 12.043], [6.843, 3.628, 5.712], [4.058, 5.589, 10.572], [4.566, 7.053, 11.016], [3.944, 1.459, 13.135], [5.849, 7.106, 11.951], [-0.166, 9.979, 12.534], [8.656, 5.58, 6.182], [8.528, 8.11, 13.047], [0.212, 9.227, 6.582], [8.782, 4.383, 10.973], [4.4, 2.756, 8.558], [7.404, 3.423, 10.854], [8.275, 7.118, 6.662], [8.854, 7.211, 9.728], [1.341, 8.9, 10.677], [4.267, 8.167, 5.219], [3.259, 9.254, 5.97], [3.869, 7.798, 8.338], [1.657, 8.867, 5.858], [5.261, 3.991, 5.973], [6.898, 2.411, 13.336], [8.345, 5.913, 10.582], [3.32, 7.659, 11.835], [4.216, 2.88, 5.348], [5.274, 9.729, 12.931], [7.663, 1.017, 13.487], [5.059, 3.177, 15.972], [3.602, 3.17, 9.89], [1.594, 2.156, 5.742], [10.28, 0.24, 6.095], [2.362, 7.375, 8.766], [4.793, 7.927, 9.657], [2.153, 9.308, 13.319], [8.092, 7.309, 8.283], [8.297, 1.58, 9.439], [3.468, 10.291, 11.201], [4.818, 3.755, 12.162], [3.715, 9.208, 7.54], [6.027, 3.794, 13.235], [8.76, 8.635, 10.555], [5.203, 6.975, 5.898], [7.094, 4.969, 13.074], [8.313, 3.641, 7.867], [7.963, 0.136, 12.173], [8.924, 9.3, 12.043], [0.012, 2.103, 7.892], [10.435, 6.97, 9.486], [4.516, 6.73, 7.338], [3.172, 1.799, 6.019], [5.078, 5.465, 5.273], [3.427, 1.845, 7.63], [9.814, 4.421, 12.256], [9.84, 3.731, 9.901], [3.462, 0.288, 5.462], [4.916, 3.97, 7.585], [6.751, 0.126, 14.522], [5.878, 1.191, 11.219], [9.313, 2.744, 8.76], [0.765, 3.74, 12.653], [0.502, 9.185, 8.2], [2.026, 3.753, 18.057], [3.46, 3.85, 21.753], [0.983, 2.094, 23.511], [3.792, 5.599, 23.565], [9.042, 2.092, 23.565], [0.984, 5.597, 23.512], [7.551, 6.417, 15.444], [8.796, 5.448, 17.806], [2.35, 9.096, 22.038], [6.232, 9.098, 23.509], [4.937, 7.345, 23.139], [-0.314, 3.842, 23.14], [3.46, 0.347, 21.754], [0.932, 7.347, 21.552], [-0.315, 7.343, 23.139], [-0.226, 7.583, 17.8], [3.709, 2.139, 15.925], [-0.312, 0.343, 23.141], [7.6, 9.095, 22.038], [1.037, 4.017, 14.227], [2.133, 5.52, 19.842], [8.712, 0.344, 21.753], [7.328, 0.63, 16.479], [6.182, 7.343, 21.552], [4.92, 5.678, 19.249], [0.983, 9.095, 23.511], [7.402, 9.133, 19.924], [6.234, 5.598, 23.512], [9.276, 3.433, 18.466], [1.626, 9.083, 19.951], [6.206, 4.047, 19.284], [5.226, 7.544, 17.223], [7.113, 4.407, 17.639], [1.021, 7.221, 19.401], [0.562, 3.748, 19.491], [2.349, 5.599, 22.038], [4.935, 0.346, 23.14], [3.792, 9.096, 23.565], [6.23, 2.095, 23.51], [7.063, 6.911, 13.481], [6.354, 0.286, 19.422], [9.043, 5.593, 23.563], [0.932, 3.846, 21.555], [7.577, 7.194, 17.973], [7.599, 2.093, 22.039], [7.6, 5.594, 22.038], [3.79, 2.099, 23.566], [1.033, 6.765, 14.202], [5.034, 2.049, 19.228], [8.156, 9.173, 16.474], [8.71, 3.842, 21.754], [4.89, 9.096, 19.352], [2.35, 2.098, 22.038], [6.182, 0.345, 21.554], [-0.465, 1.784, 19.724], [4.935, 3.847, 23.141], [3.372, 2.195, 18.187], [6.18, 3.847, 21.555], [7.413, 5.584, 19.952], [0.932, 0.348, 21.553], [8.711, 7.345, 21.751], [6.146, 7.423, 19.397], [4.409, 10.128, 15.189], [-0.032, 10.327, 17.776], [3.816, 9.062, 17.444], [5.848, -0.159, 17.444], [3.461, 7.348, 21.751], [9.042, 9.093, 23.564], [1.014, 0.358, 19.361], [2.748, 7.452, 18.308], [3.26, 5.5, 17.991], [-0.311, 5.588, 19.362], [1.514, 0.901, 14.791], [0.56, 2.122, 12.484], [2.759, 0.306, 18.016], [0.183, 0.843, 13.595], [6.016, 8.352, 14.741], [7.562, 2.298, 19.936], [5.206, 4.047, 14.649], [8.182, 1.126, 18.178], [3.282, 0.9, 14.651], [2.563, 5.567, 16.144], [4.566, 3.888, 17.374], [-0.062, 9.101, 15.184], [6.336, 2.276, 16.207], [5.542, 9.669, 14.308], [9.914, 8.975, 16.84], [2.13, 2.069, 19.869], [1.04, 5.382, 15.316], [2.484, 8.622, 16.038], [-0.336, 5.224, 16.363], [1.478, 8.374, 14.671], [6.845, 7.709, 16.378], [9.064, 1.2, 14.371], [8.778, 2.168, 19.053]]}, "run_times": ["melt and quench of 2 cells with the learned potential PET-MAD, 64 runs (167 atoms): 2,628 to 5,734 s each on 4 vCPUs (AMD EPYC, Intel Xeon).", "r²SCAN relaxation, 127 runs (167 atoms): 89 to 947 s each on 16 vCPUs (AMD EPYC, Intel Xeon).", "HSE06 single point, 4 runs (167 atoms): 550 to 1,149 s each on 16 vCPUs (AMD EPYC, Intel Xeon)."]}